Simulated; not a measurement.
{"formula": "Cr5B3", "space_group": "I4/mcm", "property": "magnetic order and moments", "units": {"net spin moment": "μB per formula unit", "spin moment of Cr": "μB"}, "notes": ["An atom's calculated moment is the spin within a sphere whose radius is about 0.4 of its shortest bond. That isn't what is measured: in an ionic crystal it leaves out part of the ion's spin, a tenth in one test. So no difference from a measured moment is worked out.", "A ground state's magnetic order is among collinear orders.", "A ground state's net spin moment is of the spins alone.", "A ground state's spin moment of Cr is of the spin within an atomic sphere.", "A hybrid's magnetic order is among a few collinear orders from r²SCAN's search.", "The starting structure is a calculated one from the Materials Project, with 16 atoms in the primitive cell.", "Each ground state has the lowest of a few collinear magnetic orders, which needn't be the real crystal's.", "A method without structure_from relaxed the crystal itself. Its time sums all of its runs on this crystal, with any search of magnetic orders. A method with structure_from starts from that ground state, whose runs its time leaves out, and so does one with relaxed_again_from, which then relaxes the crystal by its own method. Runs on elements and free atoms, which many crystals share, are mostly left out too. Machines differ, so like runs' times can differ severalfold. K-points are counted before symmetry."], "calculated": {"the local density approximation": [{"method": "LDA", "program": "our DFT code", "values": {"magnetic order": "none", "net spin moment": 0.0, "spin moment of Cr": 0.0}, "vCPU_hours": 0.33, "longest_run": "Our DFT code, LDA single point (32 atoms, 128 k-points, spin-polarised, light settings): 24 s on 4 vCPUs (AMD EPYC)"}], "GGAs": [{"method": "AM05", "program": "VASP 6.6.1", "values": {"magnetic order": "none", "net spin moment": 0.0, "spin moment of Cr": 0.0}}, {"method": "BLYP", "program": "our DFT code", "values": {"magnetic order": "none", "net spin moment": 0.0, "spin moment of Cr": 0.0}, "vCPU_hours": 0.39, "longest_run": "Our DFT code, BLYP single point (16 atoms, 200 k-points, spin-polarised, light settings): 25 s on 4 vCPUs (AMD EPYC)"}, {"method": "PBE", "program": "VASP 6.6.1", "values": {"magnetic order": "none", "net spin moment": 0.0, "spin moment of Cr": 0.0}}, {"method": "PBE", "program": "our DFT code", "values": {"magnetic order": "none", "net spin moment": 0.0, "spin moment of Cr": 0.0}, "vCPU_hours": 0.54, "longest_run": "Our DFT code, PBE single point (16 atoms, 200 k-points, spin-polarised, light settings): 36 s on 16 vCPUs (Intel Xeon)"}, {"method": "PBEsol", "program": "our DFT code", "values": {"magnetic order": "none", "net spin moment": 0.0, "spin moment of Cr": 0.0}, "vCPU_hours": 0.38, "longest_run": "Our DFT code, PBEsol single point (16 atoms, 200 k-points, spin-polarised, light settings): 16 s on 4 vCPUs (AMD EPYC)"}, {"method": "PBEsol", "program": "VASP 6.6.1", "values": {"magnetic order": "none", "net spin moment": 0.0, "spin moment of Cr": 0.0}}, {"method": "revPBE", "program": "our DFT code", "values": {"magnetic order": "none", "net spin moment": 0.0, "spin moment of Cr": 0.0}, "vCPU_hours": 0.4, "longest_run": "Our DFT code, revPBE single point (32 atoms, 128 k-points, spin-polarised, light settings): 26 s on 4 vCPUs (AMD EPYC)"}, {"method": "RPBE", "program": "our DFT code", "values": {"magnetic order": "none", "net spin moment": 0.0, "spin moment of Cr": 0.0}, "vCPU_hours": 0.41, "longest_run": "Our DFT code, RPBE single point (32 atoms, 128 k-points, spin-polarised, light settings): 25 s on 4 vCPUs (AMD EPYC)"}], "GGAs with dispersion forces": [{"method": "BEEF-vdW", "program": "VASP 6.6.1", "values": {"magnetic order": "none", "net spin moment": 0.0, "spin moment of Cr": 0.0}}, {"method": "optB86b-vdW", "program": "VASP 6.6.1", "values": {"magnetic order": "none", "net spin moment": 0.0, "spin moment of Cr": 0.0}}, {"method": "optB88-vdW", "program": "VASP 6.6.1", "values": {"magnetic order": "none", "net spin moment": 0.0, "spin moment of Cr": 0.0}}, {"method": "PBE+D3", "program": "our DFT code", "values": {"magnetic order": "none", "net spin moment": 0.0, "spin moment of Cr": 0.0}, "vCPU_hours": 0.42, "longest_run": "Our DFT code, PBE+D3 single point (16 atoms, 200 k-points, spin-polarised, light settings): 17 s on 4 vCPUs (AMD EPYC)"}, {"method": "rev-vdW-DF2", "program": "VASP 6.6.1", "values": {"magnetic order": "none", "net spin moment": 0.0, "spin moment of Cr": 0.0}}, {"method": "revPBE+D3", "program": "our DFT code", "values": {"magnetic order": "none", "net spin moment": 0.0, "spin moment of Cr": 0.0}, "vCPU_hours": 0.42, "longest_run": "Our DFT code, revPBE+D3 single point (16 atoms, 200 k-points, spin-polarised, light settings): 17 s on 4 vCPUs (AMD EPYC)"}, {"method": "rVV10", "program": "VASP 6.6.1", "values": {"magnetic order": "none", "net spin moment": 0.0, "spin moment of Cr": 0.0}}, {"method": "vdW-DF-cx", "program": "VASP 6.6.1", "values": {"magnetic order": "none", "net spin moment": 0.0, "spin moment of Cr": 0.0}}, {"method": "vdW-DF2", "program": "VASP 6.6.1", "values": {"magnetic order": "none", "net spin moment": 0.0, "spin moment of Cr": 0.0}}, {"method": "vdW-DF3-opt2", "program": "VASP 6.6.1", "values": {"magnetic order": "none", "net spin moment": 0.0, "spin moment of Cr": 0.0}}], "meta-GGAs": [{"method": "LAK", "program": "VASP 6.6.1", "qualified_as": {"magnetic order": "its energy against the other sort of order wasn't established", "net spin moment": "in its own antiferromagnetic order"}, "values": {"magnetic order": "antiferromagnetic", "net spin moment": 0.0, "spin moment of Cr": 1.9}}, {"method": "MS2", "program": "VASP 6.6.1", "values": {"magnetic order": "none", "net spin moment": 0.0, "spin moment of Cr": 0.0}}, {"method": "revTPSS", "program": "VASP 6.6.1", "values": {"magnetic order": "none", "net spin moment": 0.0, "spin moment of Cr": 0.0}}, {"method": "r²SCAN", "program": "our DFT code", "values": {"magnetic order": "none", "net spin moment": 0.0, "spin moment of Cr": 0.0}, "vCPU_hours": 2.5, "H100_GPU_hours": 0.0009, "longest_run": "Our DFT code, r²SCAN single point (32 atoms, 128 k-points, spin-polarised, light settings): 1.7 min on 4 vCPUs (Intel Xeon Platinum 8259CL)"}, {"method": "r²SCAN", "program": "VASP 6.6.1", "values": {"magnetic order": "none", "net spin moment": 0.0, "spin moment of Cr": 0.0}}, {"method": "r²SCAN", "program": "ABINIT 10.8.3", "values": {"magnetic order": "none", "net spin moment": 0.0, "spin moment of Cr": 0.0}}, {"method": "r²SCAN+D3", "program": "our DFT code", "values": {"magnetic order": "none", "net spin moment": 0.0, "spin moment of Cr": 0.0}, "vCPU_hours": 1.7, "longest_run": "Our DFT code, r²SCAN+D3 single point (16 atoms, 200 k-points, spin-polarised, light settings): 47 s on 16 vCPUs (AMD EPYC)"}, {"method": "r²SCAN+D4", "program": "our DFT code", "values": {"magnetic order": "none", "net spin moment": 0.0, "spin moment of Cr": 0.0}, "vCPU_hours": 1.9, "longest_run": "Our DFT code, r²SCAN+D4 relaxation (16 atoms, 245 k-points, spin-polarised, 9 steps): 55 s on 16 vCPUs (Intel Xeon)"}, {"method": "r²SCAN+rVV10", "program": "our DFT code", "values": {"magnetic order": "none", "net spin moment": 0.0, "spin moment of Cr": 0.0}, "vCPU_hours": 1.8, "longest_run": "Our DFT code, r²SCAN+rVV10 single point (16 atoms, 200 k-points, spin-polarised, light settings): 32 s on 16 vCPUs (AMD EPYC)"}, {"method": "r²SCAN-L", "program": "VASP 6.6.1", "values": {"magnetic order": "none", "net spin moment": 0.0, "spin moment of Cr": 0.0}}, {"method": "SCAN", "program": "VASP 6.6.1", "qualified_as": {"magnetic order": "undecided", "net spin moment": "in its own antiferromagnetic order"}, "values": {"magnetic order": "antiferromagnetic", "net spin moment": 0.0, "spin moment of Cr": 0.25}}], "hybrid functionals": [{"method": "B3LYP", "program": "our DFT code", "qualified_as": {"magnetic order": "its energy against the other sort of order wasn't established"}, "values": {"magnetic order": "ferrimagnetic", "net spin moment": 2.99, "spin moment of Cr": 1.61}, "vCPU_hours": 11, "H100_GPU_hours": 0.0009, "longest_run": "Our DFT code, B3LYP relaxation (16 atoms, 75 k-points, spin-polarised, 7 steps): 13 min on 16 vCPUs (AMD EPYC)"}, {"method": "HSE06", "program": "our DFT code", "qualified_as": {"magnetic order": "its energy against the other sort of order wasn't established"}, "values": {"magnetic order": "ferrimagnetic", "net spin moment": 6.42, "spin moment of Cr": 2.32}, "vCPU_hours": 10, "H100_GPU_hours": 0.0009, "longest_run": "Our DFT code, HSE06 relaxation (16 atoms, 75 k-points, spin-polarised, 11 steps): 17 min on 16 vCPUs (AMD EPYC)"}, {"method": "HSE06+D3", "program": "our DFT code", "qualified_as": {"magnetic order": "its energy against the other sort of order wasn't established"}, "values": {"magnetic order": "ferrimagnetic", "net spin moment": 2.93, "spin moment of Cr": 1.64}, "vCPU_hours": 6.8, "longest_run": "Our DFT code, HSE06+D3 relaxation (16 atoms, 75 k-points, spin-polarised, 5 steps): 5.7 min on 16 vCPUs (AMD EPYC)"}, {"method": "HSEsol", "program": "our DFT code", "qualified_as": {"magnetic order": "its energy against the other sort of order wasn't established"}, "values": {"magnetic order": "ferrimagnetic", "net spin moment": 2.92, "spin moment of Cr": 1.57}, "vCPU_hours": 10, "H100_GPU_hours": 0.0009, "longest_run": "Our DFT code, HSEsol single point (16 atoms, 75 k-points, spin-polarised): 10 min on 16 vCPUs (Intel Xeon)"}, {"method": "PBE0", "program": "our DFT code", "qualified_as": {"magnetic order": "its energy against the other sort of order wasn't established"}, "values": {"magnetic order": "ferrimagnetic", "net spin moment": 1.36, "spin moment of Cr": 2.22}, "vCPU_hours": 22, "H100_GPU_hours": 0.0009, "longest_run": "Our DFT code, PBE0 relaxation (16 atoms, 75 k-points, spin-polarised, 6 steps): 34 min on 16 vCPUs (AMD EPYC)"}, {"method": "r²SCAN0", "program": "our DFT code", "qualified_as": {"magnetic order": "its energy against the other sort of order wasn't established"}, "values": {"magnetic order": "ferrimagnetic", "net spin moment": 2.05, "spin moment of Cr": 2.58}, "vCPU_hours": 12, "H100_GPU_hours": 0.0009, "longest_run": "Our DFT code, r²SCAN0 relaxation (16 atoms, 75 k-points, spin-polarised, 7 steps): 20 min on 16 vCPUs (Intel Xeon)"}, {"method": "r²SCANh", "program": "our DFT code", "qualified_as": {"magnetic order": "its energy against the other sort of order wasn't established"}, "values": {"magnetic order": "ferrimagnetic", "net spin moment": 2.85, "spin moment of Cr": 1.39}, "vCPU_hours": 8.3, "H100_GPU_hours": 0.0009, "longest_run": "Our DFT code, r²SCANh relaxation (16 atoms, 75 k-points, spin-polarised, 8 steps): 11 min on 16 vCPUs (AMD EPYC)"}]}, "without_a_value": [{"methods": ["PBE+U in our DFT code"], "why": "Our set-up doesn't run it: PBE+U's Hubbard U and elements' energies were fitted to oxides, and don't hold in an alloy."}, {"methods": ["OFR2 in VASP"], "why": "Our set-up doesn't run it."}]}